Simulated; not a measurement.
{"formula": "LaNi2", "space_group": "I4_1/amd", "property": "electric field gradients and quadrupole couplings", "method": {"name": "r²SCAN", "program": "our DFT code", "known_error": "In our tests on 74 crystals, none a known magnet or with a U, 83 quadrupole couplings lay typically 10% from the measured ones, but small ones can be far off, and in four salts with nearly degenerate d orbitals Fe's Mössbauer splittings were mostly 1.6 to 3 times too large."}, "notes": ["The gradients are for atoms at rest. Vzz is the tensor's principal value of largest size. A coupling is the size of eQVzz/h, for the isotope's tabulated quadrupole moment Q (Stone, IAEA, INDC(NDS)-0833, 2021).", "The gradient at Ni is less sure than the known error says. In our repeats of gradients over 0.3 × 10²¹ V/m² that passed our other checks, our DFT code's and VASP's sizes differed by over a quarter at 17 of 48 sites of Ni and 12 of 44 of Ir, against 4% of all others.", "The gradients are those of the magnetic state, whose order, uneven filling of the orbitals or slight distortion can give a site a gradient or an asymmetry that the structure's symmetry forbids. Where it makes a site's atoms differ, the largest is given. An NQR line leaves out the hyperfine field of that order, which would split it."], "caution": "Some of these results are doubtful; see the notes after them.", "structure": {"origin_choice": 2, "cell": {"a": 4.023, "c": 14.104}, "sites": [["La", "4a", 0, 0.75, 0.125], ["Ni", "8e", 0, 0.25, 0.2924]], "relaxed_in": "r²SCAN", "starting_structure": "a calculated one from the Alexandria database"}, "values": {"sites": {"La": {"Vzz_1e21_V_per_m2": 5.3, "asymmetry": 0.0, "Vzz_axis": "along c", "isotope": "139La", "quadrupole_coupling_size_MHz": 26.4, "highest_NQR_line_MHz": 5.66}, "Ni": {"Vzz_1e21_V_per_m2": 1.21, "asymmetry": 0.09, "isotope": "61Ni", "quadrupole_coupling_size_MHz": 4.75, "highest_NQR_line_MHz": 2.38}}}, "ground_state": {"method": "r²SCAN", "program": "our DFT code", "energy_above_hull_meV_per_atom": 22, "magnetic_order": "ferromagnetic", "kind_of_order_is_decided_in_this_method": false}, "notes_on_the_results": {"notes": ["At Ni, a coarser mesh of k-points may change the gradient by up to a quarter, or by 0.04 × 10²¹ V/m² where it is small.", "The remaining notes are on the crystal's structure and ground state.", "The magnetic order is undecided, since the lowest states are too close to rank with confidence. DFT often gives a metal weak moments that the real one lacks, so this one's may not be real."]}, "run_times": {"this_property": ["Our DFT code, r²SCAN single point with electric field gradients, 2 runs (6 atoms, spin-polarised): 51 s (1,728 k-points) and 1.8 min (3,200 k-points) on 16 vCPUs (Intel Xeon)."]}}